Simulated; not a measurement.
{"material": "amorphous Si₆₃La₃₇ oxynitride with 30% N", "nominal_atomic_percent": {"La": 14.35, "N": 18.36, "O": 42.85, "Si": 24.44}, "how_its_cells_were_made": "The learned potential PET-MAD-S 1.6 cooled 6 melts of about 98 atoms (starting temperature 3900 to 4100 K) at 86 to 91 K/ps, with its pressure corrected to DFT's, to 45% of their starting temperature, and then to 300 K in a few ps. VASP, in r²SCAN+rVV10 without spin, then relaxed each glass's atoms and volume at 0 K. Springs kept the hot anions from pairing. So fast a quench leaves more disorder than a real glass has, and the composition may really crystallise or unmix.", "cell": "Number 2 of 6. One cell's values scatter about the glass's.", "atoms_in_the_cell": {"La": 14, "N": 18, "O": 42, "Si": 24}, "structure": {"method": "A learned potential's quench, last relaxed in r²SCAN+rVV10 by our DFT code.", "cubic_cell_side_angstrom": 11.017, "positions_angstrom": {"La": [[8.96, 1.9, 6.77], [3.57, 2.42, 1.03], [1.65, 7.73, 10.38], [10.36, 8.48, 6.76], [3.11, 10.7, 3.54], [7.08, 6.21, 5.5], [5.35, 9.98, 10.69], [0.56, 6.86, 2.9], [5.29, 6.2, 9.42], [6.98, 2.38, 10.31], [0.98, 3.31, 4.25], [9.51, 10.02, 10.73], [6.24, 2.44, 3.47], [3.42, 9.22, 7.16]], "N": [[0.63, 5.46, 0.41], [6.47, 2.31, 7.93], [10.59, 0.86, 0.95], [7.41, 8.82, 6.4], [6.66, 10.6, 8.65], [9.02, 5.39, 1.4], [5.04, 8.7, 2.19], [6.9, 10.28, 3.82], [0.69, 3.13, 9.57], [9.61, 2.87, 2.88], [3.01, 2.8, 7.78], [4.71, 5.78, 4.88], [9.34, 10.6, 5.28], [2.54, 1.26, 5.42], [7.88, 1.01, 1.58], [4.41, 7.19, 7.44], [7.41, 9.29, 1.12], [2.25, 10.88, 1.15]], "O": [[4.01, 7.54, 0.03], [2.98, 4.24, 10.68], [0.72, 9.92, 10.09], [4.21, 6.1, 2.22], [9.46, 1.32, 9.1], [10.24, 5.2, 3.95], [9.5, 6.12, 9.76], [10.75, 8.51, 4.31], [4.54, 9.16, 4.86], [4.52, 0.51, 7.14], [2.35, 8.02, 2.0], [4.66, 1.03, 2.79], [5.28, 4.78, 7.24], [7.25, 3.64, 5.73], [6.45, 3.85, 1.17], [1.62, 2.02, 2.48], [9.27, 3.75, 8.61], [8.97, 9.11, 8.58], [7.0, 0.52, 6.12], [7.57, 4.86, 3.23], [2.39, 1.24, 9.99], [2.19, 5.29, 3.67], [6.56, 8.1, 9.2], [7.18, 4.83, 9.71], [6.62, 6.57, 1.08], [10.42, 7.71, 0.61], [5.18, 1.21, 10.87], [1.14, 10.1, 6.11], [11.0, 6.17, 6.73], [9.34, 9.96, 2.64], [0.57, 10.88, 3.36], [3.17, 9.77, 9.68], [8.13, 5.97, 7.49], [4.24, 3.69, 3.1], [6.84, 7.71, 3.51], [4.87, 2.64, 5.74], [10.99, 1.76, 5.72], [9.28, 2.93, 0.11], [2.53, 5.48, 6.54], [1.57, 5.64, 8.99], [1.03, 0.95, 7.87], [1.56, 7.82, 7.83]], "Si": [[1.14, 0.71, 6.24], [10.1, 6.12, 0.26], [5.98, 3.38, 6.73], [9.25, 4.49, 2.9], [7.71, 10.18, 5.4], [2.09, 10.74, 10.49], [6.11, 0.7, 7.55], [1.84, 2.12, 8.71], [7.31, 5.15, 1.55], [10.06, 2.71, 9.69], [7.37, 9.09, 8.15], [6.65, 7.99, 1.84], [1.39, 6.2, 7.46], [3.63, 1.88, 6.56], [7.82, 10.49, 2.31], [10.28, 10.04, 3.97], [4.13, 5.86, 6.46], [5.72, 9.0, 3.8], [3.86, 7.56, 1.66], [1.46, 4.54, 10.26], [3.84, 5.2, 3.55], [0.91, 0.66, 1.87], [8.5, 5.22, 8.84], [9.38, 1.9, 1.5]]}}, "density": {"method": "The volume that VASP's r²SCAN+rVV10 gave after the learned potential's quench.", "known_error": "It was 4% from the measured density (root mean square) in 45 oxide glasses and dense films.", "g_per_cm3": 4.4}, "thermal_conductivity": {"method": "Calculated by the harmonic theory of Allen and Feldman, in r²SCAN+rVV10 without spin, by our plane-wave PAW DFT code. That relaxed the cell's atoms again at its volume, to 0.003 eV/Å, and found its force constants by perturbation theory, at 500 eV and Γ. They were interpolated to 4×4×4 wavevectors, with the long-ranged forces of the Born charges. A mode's diffusivity sums its couplings to the others by the heat flux, and we gave that sum's delta function a Gaussian's standard deviation of 1.4 meV, which is four spacings of the lower half of the modes. The modes have Bose–Einstein statistics, and the structure is frozen at every temperature. Anharmonicity, the long free paths of sound waves, any electrons' heat and a film's interfaces are left out.", "known_error": "It usually reads low, and it failed its check on films. For about 55 bulk oxide glasses at room temperature, it gave a median 0.8 of the measured value, and 0.65 to 1.1 for eight in ten. About a quarter of those were measured as diffusivities, which we multiplied by our own heat capacities. For 19 oxide and nitride films the median was 0.8 too, but that range was 0.5 to 1.6, and it predicted the changes between one laboratory's films no better than assuming none. In–Zn and In–Ga–Zn oxides read 0.45 to 0.75, and no oxide of Hf or Zr could be checked. Other temperatures are nearly unchecked, and the cold values can be much lower still, as Si₃N₄'s was at 100 K.", "at_300_k_w_per_m_k": 0.644, "along_x_y_and_z_at_300_k_w_per_m_k": [0.684, 0.64, 0.607], "by_temperature_w_per_m_k": {"100 K": 0.334, "150 K": 0.449, "200 K": 0.533, "250 K": 0.596, "300 K": 0.644, "400 K": 0.71, "500 K": 0.751, "600 K": 0.778}}, "dielectric_response": {"method": "Perturbation theory in r²SCAN+rVV10 by our DFT code, on a shifted 2×2×2 mesh, with the ions' part from the harmonic modes at Γ. One soft mode can dominate that part in a cell.", "known_error": "These weren't themselves checked against measurements. In 356 oxide cells both constants were a median 2% above those of a method in VASP, whose static constant erred by about 25% against measured oxides. That one was 1.6 to 1.8 times too high for five of nine films with much La or Zr, and only 0.4 to 0.6 of the four highest measured constants, those of Nb₂O₅, SrTa₂O₆, LaLuO₃ and a bismuth borate.", "electronic_dielectric_constant": 3.63, "static_dielectric_constant": 13.6, "mean_born_charges_e": {"La": 4.06, "N": -2.4, "O": -2.14, "Si": 3.17}}, "run_times": ["r²SCAN+rVV10 relaxation, perturbation theory with a field and Allen–Feldman sums in our DFT code (98 atoms): 527 s on 16 vCPUs (AMD EPYC)."]}